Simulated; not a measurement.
{"formula": "TiMn5Al4", "space_group": "P4/mmm", "property": "magnetocrystalline anisotropy and orbital moments", "method": {"name": "r²SCAN with spin–orbit coupling, in the projected form, by second variation, summed by tetrahedra", "program": "dft", "known_error": "On 20 ferromagnetic metals in our tests, given their measured structures and orders, it had the measured easy direction for 16 and the anisotropy constant within a factor of two for 10, but another order can reverse its sign. r²SCAN has no unique form for spins that can tilt. On 60 random magnets with small cells, in the DFT code but with smearing, older PAW data and coarser k-meshes, the spin–orbit part in its multicollinear form, which we trust less, differed from the projected form's by a median of 21%, and had the other sign for 6. In the projected form, second variation came within 10% of self-consistent runs for 56 of the 58 of those that had both."}, "notes": ["The anisotropy field is 2K/M, the magnetic hardness is √(K/μ₀M²), and the bound on the energy product is for a coercivity as large as that field.", "The anisotropy is for 0 K, and includes the dipolar energy. We haven't tested the orbital moments against measurements.", "An element's sites are numbered as they come in the structure.", "The remaining notes are on the crystal's structure and ground state.", "r²SCAN can give a metal moments that are too large, or that the real one lacks, and can choose the wrong order.", "r²SCAN's large moments on Mn made several metals' volumes over 5% too large in our tests."], "values": {"anisotropy_constant_MJ_per_m3": 0.017, "anisotropy_energy_meV_per_magnetic_atom": 0.0031, "easy_axis": "c", "direction_is_clear_of_the_k_point_error": true, "anisotropy_field_T": 0.037, "magnetic_hardness_parameter": 0.13, "bound_on_the_energy_product_kJ_per_m3": 34, "spin_magnetisation_T": 1.17, "orbital_moments_μB": {"spins along c": {"Ti": -0.014, "Mn1": 0.017, "Mn2": 0.011, "Mn3": 0.017}, "spins along a": {"Ti": -0.013, "Mn1": 0.02, "Mn2": 0.01, "Mn3": 0.019}}}, "structure": {"cell": {"a": 3.086, "c": 14.836}, "sites": [["Ti", "1a", 0, 0, 0], ["Mn", "1d", 0.5, 0.5, 0.5], ["Mn", "2h", 0.5, 0.5, 0.1007], ["Mn", "2h", 0.5, 0.5, 0.3015], ["Al", "2g", 0, 0, 0.1993], ["Al", "2g", 0, 0, 0.4007]], "relaxed_in": "r²SCAN", "starting_structure": "a calculated one from the Alexandria database"}, "ground_state": {"method": "r²SCAN", "program": "dft", "energy_above_hull_meV_per_atom": 53, "magnetic_order": "ferrimagnetic"}, "notes_on_the_results": {"notes": ["Spin–orbit coupling is added to the collinear state by second variation. In r²SCAN the spin moments within atomic spheres are Ti −1.09, Mn1 3.32, Mn2 3.06, Mn3 3.32, Al1 −0.12, Al2 −0.09 μB. The magnetic atoms are taken to be those of Mn1, Mn2 and Mn3.", "The easy axis is c. Spins at right angles to it, along a, cost 0.0031 meV per magnetic atom more, so K = 0.0175 MJ/m³, to within about 0.0075 from the k-points and how they are summed.", "In meV per magnetic atom, the energy along a less that along c is made of −0.0015 from spin–orbit coupling in second variation with smearing, +0.0010 from removing the smearing and +0.0036 from the dipolar fields between the atoms (without a sample's shape). Half the change in each element's spin–orbit energy is Ti +0.0019, Mn −0.0029, Al +0.0000. That splits what two elements cause together equally between them, and would add up to the first part if second order were exact. The shares leave out what removing the smearing adds, so they are at best a rough guide to which element causes the anisotropy.", "Orbital moments are means over a site's atoms, projected on orthogonalised (Löwdin) atomic orbitals, in second variation, and positive where parallel to the atom's spin.", "The dipolar part is summed over the spin density of the run without spin–orbit coupling. It leaves out each atom's field on itself, taking an atom to be all the points that lie nearest to it. With touching spheres as the atoms, it would be +0.0037 meV per magnetic atom, in place of +0.0036.", "In its projected form, r²SCAN sees the spin density only along the direction that is being tested, so a tilt of the spins away from that direction has no exchange field.", "The finest k-mesh has 2,304 points. The directions' energies are summed on it by tetrahedra, which have no smearing but converge more slowly with the k-mesh. The density, the spin and orbital moments and the elements' shares have a Gaussian smearing of 0.1 eV. The PAW data and the cutoff, of 528 eV, are the defaults of the DFT code."]}, "run_times": {"this_property": ["r²SCAN single point (10 atoms, 288 k-points, spin-polarised): 28 s on 4 vCPUs (Intel Xeon).", "NumPy and SciPy, dipolar sum over the spin density: 9 s on 4 vCPUs (Intel Xeon).", "r²SCAN single point with force-theorem magnetic anisotropy, continued from the converged state (10 atoms, 288 k-points, 2,304-point k-mesh for the non-self-consistent bands, spin-polarised): 3.6 min on 4 vCPUs (Intel Xeon).", "Together these used 17 vCPU-minutes."]}}